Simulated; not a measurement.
{"material": "amorphous B₇₄Si₂₆ at 2.229 g/cm³", "family": "covalent amorphous films", "design": {"base": "B", "second": "Si", "second_percent": 26, "third": null, "third_percent": 0, "fourth": null, "fourth_percent": 0, "packing": 93}, "nominal_atomic_percent": {"B": 74.0, "Si": 26.0}, "method": "One cell of this glass, which learned potentials quenched from the melt and DFT then relaxed. One cell's values scatter about the glass's. Springs hindered gas molecules from forming while it was hot, and where there is Si they also hinder any O from bonding to C or H. The density is an input. So fast a quench leaves far more dangling bonds than a real film has, and the composition may really crystallise or unmix. VASP then calculated the cells in r²SCAN+rVV10 at one k-point, without spin. A cell counts as relaxed if no force is over 0.15 eV/Å. A learned potential proposes how the ions follow a strain or a field, and directions in which it slides are pinned. That can leave one cell's modulus a fifth too high. The moduli are Voigt's averages, an upper bound. Neighbours are counted within 0.4 Å of the sum of their covalent radii but not across four-membered rings, and their means are over the atoms other than hydrogen. The mean bond length averages each kind of bond's median, and leaves out bonds to hydrogen. The formation energy is from the elements' crystals and molecules, whose runs had their own cutoff and k-meshes, with no correction. The electrons' responses are plain r²SCAN's. The spectrum is of independent electrons on a finer mesh, with the empty bands raised by HSE06's shift. The index is at 633 nm, from ε∞ in a finite field, with that spectrum's dispersion. A defect's absorption can pull a cell's index below √ε∞.", "check_against_measurements": {"summary": "Against measurements on deposited films, at their measured densities, this method's mean error, and its root-mean-square error in a change, were: Young's modulus 15% high and 31% (9 cases, and 4 with no value); index 31% high and 76% (10 cases, and 7 with no value); dielectric constant κ 4% low and 23% (13 cases, and 1 with no value). Over amorphous materials of all sorts, they were 1% high and 2% for 50 bond lengths, and 1% high and 13% for 53 coordination numbers. The index did no better than predicting no change. No formation energy or thermal conductivity was compared.", "properties": {"Young's modulus": {"bar": "missed, with an error in a change of 31%, against a bar of 22% and 143% for predicting no change", "least_change_taken_as_resolved": "37%"}, "dielectric constant κ": {"bar": "missed, with an error in a change of 23%, against a bar of 15% and 40% for predicting no change", "least_change_taken_as_resolved": "27%"}, "mean bond length": {"bar": "missed, with an error in a change of 2.7% among films, against a bar of 2% and 22% for predicting no change", "least_change_taken_as_resolved": "4%"}, "mean coordination number": {"bar": "missed, with an error in a change of 13% (15% among films), against a bar of 10% and 69% for predicting no change", "least_change_taken_as_resolved": "17%"}}, "failed": {"refractive index": "an error in a change of 76%, against a bar of 3.5% and 18% for predicting no change"}}, "atoms_in_the_cell": {"B": 74, "Si": 26}, "density_g_per_cm3": 2.229, "youngs_modulus_gpa": 201.022, "mean_coordination": 5.22, "mean_bond_length_angstrom": 1.916, "formation_energy_ev_per_atom": 0.261, "pressure_gpa": -5.896, "bulk_modulus_gpa": 112.525, "shear_modulus_gpa": 83.602, "hse06_gap_between_levels_at_gamma_ev": 0.558, "failures": ["It gave no response to a field. Its ε∞ was very uneven or far too large, as a level in the gap can make it, and is left out."], "structure_from_the_learned_potential": {"cubic_cell_side_angstrom": 10.446, "positions_angstrom": {"B": [[6.16, 5.191, 7.562], [4.512, 2.277, 8.607], [9.521, 7.019, 5.925], [2.64, 6.974, 1.183], [3.632, 3.867, 8.772], [1.759, 1.667, 7.352], [4.324, 7.825, 0.897], [1.277, 3.679, 4.488], [6.219, 2.389, 8.42], [3.883, 9.653, 0.781], [10.288, 1.864, 2.743], [2.512, 9.707, 2.091], [0.026, 8.098, 4.896], [1.678, 7.177, 10.083], [10.17, 9.724, 5.532], [3.674, 7.317, 3.93], [4.741, 6.158, 4.827], [0.063, 8.372, 6.689], [1.857, 3.941, 2.783], [5.744, 5.186, 10.44], [1.509, 2.26, 3.385], [7.891, 7.595, 6.031], [6.289, 1.377, 4.272], [9.488, 6.994, 0.716], [3.384, 7.045, 10.036], [4.406, 5.217, 7.896], [5.149, 3.637, 7.537], [7.091, 3.851, 8.054], [9.474, 9.272, 4.046], [8.687, 3.58, 7.498], [0.079, 1.243, 7.989], [5.468, 3.415, 0.661], [5.874, 2.759, 2.164], [5.668, 3.011, 3.805], [0.895, 9.495, 1.323], [3.36, 8.137, 2.341], [5.54, 2.088, 9.979], [9.017, 7.671, 7.476], [4.107, 4.407, 0.243], [4.158, 5.65, 9.547], [0.82, 3.989, 8.901], [8.982, 3.006, 3.383], [9.905, 4.674, 8.202], [0.707, 5.107, 3.472], [4.15, 8.605, 9.783], [6.844, 3.484, 9.86], [1.18, 9.029, 9.928], [2.952, 9.839, 9.516], [2.126, 3.417, 7.921], [2.018, 3.795, 6.098], [6.607, 1.166, 2.52], [2.187, 10.378, 0.514], [1.013, 2.784, 1.74], [4.981, 4.552, 4.146], [1.647, 8.146, 2.171], [4.924, 1.511, 3.162], [3.93, 2.757, 10.207], [8.769, 7.663, 4.334], [1.113, 4.734, 7.323], [0.543, 7.864, 0.797], [2.582, 8.212, 8.982], [0.015, 2.444, 4.392], [6.535, 0.384, 5.654], [0.476, 4.507, 1.759], [5.624, 6.245, 8.79], [1.142, 2.282, 8.904], [4.676, 5.92, 3.177], [7.037, 5.266, 9.133], [9.694, 3.24, 1.738], [9.983, 4.123, 4.425], [7.292, 2.513, 3.359], [9.465, 4.7, 2.829], [9.154, 1.992, 7.294], [9.793, 2.818, 8.801]], "Si": [[5.749, 8.358, 8.598], [7.977, 9.481, 5.433], [2.994, 0.686, 3.488], [9.806, 10.368, 2.347], [1.437, 7.057, 3.833], [2.7, 5.906, 6.869], [7.739, 9.734, 9.085], [7.977, 0.466, 0.889], [2.053, 1.934, 0.236], [4.048, 4.051, 5.871], [0.655, 5.431, 10.307], [6.272, 6.483, 6.093], [5.379, 0.676, 0.963], [7.367, 1.049, 7.42], [0.261, 1.158, 5.929], [9.794, 5.044, 6.178], [8.446, 6.5, 2.492], [8.636, 2.694, 0.08], [3.23, 5.116, 1.925], [10.181, 9.645, 8.535], [8.824, 6.352, 9.221], [2.101, 8.152, 6.98], [5.066, 9.811, 6.644], [3.4, 9.052, 5.126], [5.885, 6.479, 1.617], [3.447, 0.68, 7.937]]}}, "structure_relaxed_by_dft": {"cubic_cell_side_angstrom": 10.446, "positions_angstrom": {"B": [[6.183, 5.148, 7.554], [4.492, 2.26, 8.611], [9.516, 7.015, 6.002], [2.803, 6.941, 1.245], [3.62, 3.845, 8.762], [1.736, 1.648, 7.362], [4.425, 7.839, 0.885], [1.224, 3.686, 4.508], [6.192, 2.333, 8.369], [3.909, 9.637, 0.829], [10.264, 1.864, 2.736], [2.536, 9.745, 2.086], [10.405, 8.146, 4.957], [1.689, 7.176, 10.184], [10.172, 9.748, 5.544], [4.122, 7.589, 3.846], [4.921, 6.27, 4.786], [0.144, 8.369, 6.711], [1.825, 3.976, 2.807], [5.748, 5.184, 0.02], [1.47, 2.275, 3.394], [7.91, 7.652, 6.081], [6.188, 1.435, 4.28], [9.464, 7.063, 0.736], [3.393, 7.009, 10.04], [4.436, 5.174, 7.915], [5.162, 3.595, 7.512], [7.096, 3.794, 8.046], [9.423, 9.301, 4.056], [8.676, 3.511, 7.488], [0.062, 1.184, 8.001], [5.499, 3.412, 0.614], [5.877, 2.781, 2.127], [5.548, 3.064, 3.75], [0.926, 9.485, 1.39], [3.462, 8.183, 2.298], [5.554, 2.067, 9.975], [9.163, 7.634, 7.592], [4.147, 4.388, 0.315], [4.15, 5.61, 9.552], [0.814, 3.938, 8.936], [8.931, 3.011, 3.375], [9.871, 4.617, 8.205], [0.598, 5.094, 3.466], [4.184, 8.574, 9.781], [6.871, 3.417, 9.82], [1.246, 9.036, 9.873], [2.911, 9.804, 9.461], [2.108, 3.389, 7.912], [1.966, 3.805, 6.109], [6.532, 1.186, 2.543], [2.227, 10.377, 0.485], [1.001, 2.798, 1.746], [4.879, 4.661, 4.123], [1.73, 8.102, 2.165], [4.853, 1.544, 3.16], [3.945, 2.756, 10.187], [8.737, 7.667, 4.35], [1.093, 4.749, 7.38], [0.458, 7.997, 0.715], [2.662, 8.161, 8.962], [10.415, 2.443, 4.383], [6.471, 0.358, 5.557], [0.429, 4.5, 1.763], [5.656, 6.183, 8.802], [1.128, 2.251, 8.916], [4.797, 6.074, 3.148], [7.05, 5.19, 9.131], [9.657, 3.224, 1.72], [9.9, 4.113, 4.425], [7.242, 2.535, 3.365], [9.399, 4.68, 2.8], [9.153, 1.93, 7.245], [9.788, 2.743, 8.803]], "Si": [[5.794, 8.318, 8.597], [7.869, 9.463, 5.31], [2.962, 0.724, 3.478], [9.79, 10.37, 2.351], [1.0, 7.084, 3.688], [2.646, 5.908, 7.058], [7.757, 9.689, 9.082], [7.99, 0.42, 0.851], [2.074, 1.931, 0.247], [4.032, 4.115, 5.902], [0.629, 5.426, 10.321], [6.33, 6.52, 6.184], [5.406, 0.644, 0.955], [7.3, 0.95, 7.429], [0.188, 1.194, 5.934], [9.793, 5.027, 6.191], [8.386, 6.505, 2.458], [8.624, 2.636, 0.073], [3.304, 5.07, 1.989], [10.201, 9.595, 8.514], [8.841, 6.31, 9.241], [2.221, 8.147, 6.882], [5.082, 9.865, 6.79], [3.53, 9.21, 5.041], [6.003, 6.562, 1.546], [3.419, 0.676, 7.966]]}}, "run_times": ["melt and quenches on learned NEPs in LAMMPS, and an anneal on PET-MAD-S 1.6, 6 runs (100 atoms): 4,993 to 5,432 s each on 4 vCPUs (AMD EPYC).", "r²SCAN+rVV10 relaxation in VASP, 6 runs (100 atoms): 321 to 542 s each on 16 vCPUs (AMD EPYC, Intel Xeon).", "r²SCAN response to a field in VASP, 2 runs (100 atoms): 502 to 982 s each on 16 vCPUs (AMD EPYC, Intel Xeon).", "r²SCAN+rVV10 force constants in VASP, 2 runs (100 atoms): 337 to 496 s each on 16 vCPUs (AMD EPYC, Intel Xeon).", "r²SCAN+rVV10 elastic constants in VASP, 6 runs (100 atoms): 443 to 787 s each on 16 vCPUs (AMD EPYC, Intel Xeon).", "HSE06 levels in VASP, 4 runs (100 atoms): 36 to 48 s each on 16 vCPUs (AMD EPYC, Intel Xeon).", "r²SCAN optical spectrum in VASP, 4 runs (100 atoms): 153 to 241 s each on 16 vCPUs (AMD EPYC, Intel Xeon).", "r²SCAN response to a field in VASP, with no result, 2 runs: 20 to 44 s each on 16 vCPUs (AMD EPYC, Intel Xeon)."]}